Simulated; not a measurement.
{"formula": "La3Co2Zn4", "space_group": "C2/m", "property": "relaxed structure and formation energy", "method": {"name": "r²SCAN", "program": "dft", "known_error": "On magnetic metals in our tests, it missed measured formation enthalpies by 0.08 eV per atom and volumes by 2% on average. Its competing phases and elements may have used any of our builds. Put on one zero, their energies agreed within 0.13 meV per atom in nine of ten, but about one magnetic run in fifty ended in another state."}, "notes": ["A learned potential took the relaxation's first steps, and DFT finished it. No distortion of lower symmetry was looked for, except any that an order of spins or orbitals brings, so the crystal may be unstable against one.", "The hull is built from a list of measured and predicted phases of these elements, in the same method. Most of those were relaxed by a learned potential and then loosely by DFT, which in a few left the potential's cell as it was.", "In our tests the cohesive energies of 22 transition metals missed by 0.4 eV per atom on average, and a compound carries its elements' errors in proportion.", "The states at the Fermi level are averaged over about 0.1 eV.", "A label such as La1 counts that element's sites, in the structure's order.", "The formation energy is relative to double hcp La, ferromagnetic fcc Co (lower in r²SCAN than its usual form) and hcp Zn.", "Our list of phases has no other structure of this formula, so none was compared.", "r²SCAN puts the magnetic metals Cr, Fe and Co too low in energy beside many of their compounds, so one that has been made can seem unstable, most of all where that element is among its competing phases. In our tests, the formation energies of CoSb, Co₂P, Zr₂Co, HfCo₂, FeGe, FeSi and Cr₃Si lay about 0.1 to 0.2 eV per atom above measured ones, but those of Pt's alloys with Cr or Fe (CrPt₃, FePt, FePt₃ and Fe₃Pt) lay about as far below.", "r²SCAN can give a metal moments that are too large, or that the real one lacks, and can choose the wrong order."], "values": {"formation_energy_eV_per_atom": -0.169, "energy_above_hull_meV_per_atom": 116, "cohesive_energy_eV_per_atom": 3.18, "band_gap_eV": 0.0, "states_at_fermi_level_per_eV_per_atom": 0.56, "unenhanced_sommerfeld_coefficient_mJ_per_K2_per_mol_of_atoms": 1.32, "density_g_per_cm3": 6.7, "volume_Å3_per_atom": 21.94, "magnetic_order": "antiferromagnetic", "kind_of_order_is_decided_in_this_method": true, "net_moment_μB_per_formula_unit": 0.0, "dimensions_of_bonding": 3, "is_polar": false, "nearest_neighbours_Å": {"Co–Zn": 2.48, "La–Co": 3.09, "La–Zn": 3.11}, "neighbours": {"La1": "8 Zn (2 at 3.11, 4 at 3.19 and 2 at 3.27 Å), 4 Co at 3.19 Å and 2 La at 3.96 Å", "La2": "4 Co (1 at 3.09 and 3 at 3.24 Å), 8 Zn at 3.14 to 3.30 Å and 2 La at 3.92 and 3.96 Å", "Co": "3 Zn (1 at 2.48 and 2 at 2.51 Å) and 6 La (1 at 3.09, 2 at 3.19 and 3 at 3.24 Å)", "Zn1": "2 Co at 2.51 Å, 1 Zn at 2.60 Å and 6 La at 3.11 to 3.25 Å", "Zn2": "1 Co at 2.48 Å, 2 Zn at 2.60 Å and 6 La at 3.19 to 3.30 Å"}, "lowest_mixture_of_other_formulas": [{"formula": "LaZn2", "space_group": "Imma", "share_of_atoms": 0.556, "formation_energy_eV_per_atom": -0.4, "structure_is_from": "the Materials Project"}, {"formula": "LaCo2Zn", "space_group": "Pmma", "share_of_atoms": 0.296, "formation_energy_eV_per_atom": -0.177, "structure_is_from": "Alexandria"}, {"formula": "LaCo", "space_group": "P6_3/mmc", "share_of_atoms": 0.148, "formation_energy_eV_per_atom": -0.07, "structure_is_from": "our own calculations"}], "energy_above_that_mixture_meV_per_atom": 116}, "structure": {"cell": {"a": 10.975, "b": 4.429, "c": 8.461, "beta": 106.26}, "sites": [["La", "2a", 0, 0, 0], ["La", "4i", 0.3301, 0, 0.3446], ["Co", "4i", 0.3944, 0, 0.7247], ["Zn", "4i", 0.0532, 0, 0.3805], ["Zn", "4i", 0.2826, 0, 0.9421]], "relaxed_in": "r²SCAN", "before_relaxation": {"source": "a calculated one from the Alexandria database", "space_group": "C2/m", "cell": {"a": 11.433, "b": 4.168, "c": 8.676, "beta": 110.52}, "sites": [["La", "2a", 0, 0, 0], ["La", "4i", 0.3144, 0, 0.3517], ["Co", "4i", 0.3883, 0, 0.7332], ["Zn", "4i", 0.0377, 0, 0.3691], ["Zn", "4i", 0.2809, 0, 0.9399]]}}, "run_times": {"relaxation_and_ground_state": ["The learned potential PET-OMat, first guess at the structure, which DFT may not use (9 atoms): 10 s on 4 vCPUs (AMD EPYC).", "r²SCAN single point, 2 runs (9 atoms): 16 s (192 k-points, light settings) and 24 s (60 k-points, spin-polarised) on 4 vCPUs (AMD EPYC).", "r²SCAN single point, 16 runs (spin-polarised): from 10 s (9 atoms, 192 k-points, light settings) to 43 s (9 atoms, 480 k-points) on 16 vCPUs (AMD EPYC), summing to 5.0 min.", "r²SCAN relaxation, 3 runs (9 atoms, 240 k-points, spin-polarised): from 19 s (2 steps) to 64 s (9 steps) on 16 vCPUs (AMD EPYC), summing to 2.0 min.", "r²SCAN single point with band energies (9 atoms, 480 k-points, bands at 346 k-points, spin-polarised): 75 s on 16 vCPUs (AMD EPYC).", "Together these used 2.3 vCPU-hours."]}}